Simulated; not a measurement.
{"formula": "Sr2CaUS6", "space_group": "P2_1/c", "property": "orbital make-up of the electronic states", "method": {"name": "r²SCAN+rVV10, with Löwdin's projections of the states", "program": "our DFT code", "known_error": "In our tests on 61 crystals, our DFT code and VASP agreed within 0.05 eV on a centre and 1 point on a share nine times in ten, but another choice of orbitals often changes a share by 10 to 60% of itself, and typically moves a centre by 0.1 eV, or by 0.3 for an early metal's d and 0.7 for a metal's p."}, "notes": ["Our DFT code projects the states on free atoms' orbitals, made orthogonal by Löwdin's method, and our own script averages over energy, so counts and shares are approximate.", "A shell's centre is the mean energy of the middle 80% of its filled states, over all its element's atoms, and its marks are the means around their 10% and 90% points. Its count includes its share of the bonds, so a formally empty shell has one too.", "Energies are from the valence-band top, and states are counted down to −12 eV, or −17 for U 6d and S 3p. A shell may have gaps between its marks, so its centre is a mean and needn't be a level. Weight in a distant band can pull a mark far out, and the centre too.", "In reality the 5f states of U are much changed by spin–orbit coupling and by correlation, which are left out, so their figures are only a rough guide.", "The shares of the highest filled and the lowest empty state are means over any states that are degenerate with them. Those within 0.3 eV can differ, since a flatter band nearby can outweigh that state.", "The rest of the states lies in shells that aren't named, such as most elements' outer s, or in no orbital, as between the atoms. Most metals' empty p shells aren't projected on, so their neighbours' counts and shares take in part of that weight.", "The empty d shells of Sr and Ca are projected on for the shares, and not for the counts.", "The d shells of Sr, Ca and U are wide enough to take in part of the neighbours' states, so their weight in the filled states can be too high.", "The remaining notes are on the crystal's structure and ground state.", "The gap in r²SCAN+rVV10 is typically 20 to 30% too narrow, by our tests.", "With spin–orbit coupling a gap in r²SCAN+rVV10 is usually too narrow, so it needn't be nearer the real one than the gap without."], "structure": {"cell": {"a": 6.852, "b": 7.432, "c": 12.067, "beta": 123.97}, "sites": [["Sr", "4e", 0.2181, 0.0846, 0.7475], ["Ca", "2a", 0, 0, 0], ["U", "2d", 0.5, 0, 0.5], ["S", "4e", 0.1416, 0.181, 0.4439], ["S", "4e", 0.2646, 0.7061, 0.4368], ["S", "4e", 0.3786, 0.0384, 0.2605]], "relaxed_in": "r²SCAN+rVV10", "starting_structure": "a calculated one from the Alexandria database"}, "values": {"filled_shells": {"U 6d": {"electrons_per_atom": 3.0, "centre_eV": null, "lower_mark_eV": null, "upper_mark_eV": -1.7}, "U 5f": {"electrons_per_atom": 2.8, "centre_eV": -1.09, "lower_mark_eV": -1.9, "upper_mark_eV": -0.7}, "S 3p": {"electrons_per_atom": 4.8, "centre_eV": -1.48, "lower_mark_eV": -2.8, "upper_mark_eV": -0.3}}, "shares_within_0.3_eV_of_the_valence_band_top_percent": {"S 3p": 91, "Sr 4d": 4, "U 5f": 2, "Ca 3d": 2, "the rest": 2}, "shares_within_0.3_eV_of_the_conduction_band_bottom_percent": {"U 5f": 99}, "shares_of_the_highest_filled_state_percent": {"S 3p": 94, "Sr 4d": 4, "U 6d": 1, "the rest": 1}, "shares_of_the_lowest_empty_state_percent": {"U 5f": 98, "Sr 4d": 1}}, "ground_state": {"method": "r²SCAN+rVV10", "program": "our DFT code", "energy_above_hull_meV_per_atom": 34, "magnetic_order": "none"}, "notes_on_the_results": {"notes": ["Part of U 6d lies far down, among the s bands, which pull its lower mark down to −11.4 eV, and can pull its centre too, which comes out at −4.30 eV, so neither is given as a value."]}, "run_times": {"this_property": ["Our DFT code, r²SCAN+rVV10 single point with density of states, 2 runs (20 atoms, 48 k-points, 384-point k-mesh for the density of states): 2.1 to 2.6 min each on 16 vCPUs (Intel Xeon).", "Of these, the runs added for the analysis of the shells (methods run: r²SCAN+rVV10) used 34 vCPU-minutes.", "Of these, the runs added for the analysis of the band edges (methods run: r²SCAN+rVV10) used 42 vCPU-minutes.", "A calculation may also rest on runs that weren't added for it."]}}